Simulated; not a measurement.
{"formula": "Ag4Zn", "space_group": "I4/mmm", "property": "relaxed structure and formation energy", "method": {"name": "r²SCAN", "program": "dft", "known_error": "On alloys and other crystals with few anions or none in our tests, it missed measured formation enthalpies by 0.05 eV per atom and volumes by 1.5% on average. Its competing phases and elements may have used any of our builds. Put on one zero, their energies agreed within 0.13 meV per atom in nine of ten, but about one magnetic run in fifty ended in another state."}, "notes": ["A learned potential took the relaxation's first steps, and DFT finished it. No distortion of lower symmetry was looked for, except any that an order of spins or orbitals brings, so the crystal may be unstable against one.", "The hull is built from a list of measured and predicted phases of these elements, in the same method. Most of those were relaxed by a learned potential and then loosely by DFT, which in a few left the potential's cell as it was.", "In our tests the cohesive energies of 22 transition metals missed by 0.4 eV per atom on average, and a compound carries its elements' errors in proportion.", "The states at the Fermi level are averaged over about 0.1 eV.", "A label such as Ag1 counts that element's sites, in the structure's order.", "The formation energy is relative to fcc Ag and hcp Zn."], "values": {"formation_energy_eV_per_atom": -0.014, "energy_above_hull_meV_per_atom": 8, "cohesive_energy_eV_per_atom": 2.6, "band_gap_eV": 0.0, "states_at_fermi_level_per_eV_per_atom": 0.26, "unenhanced_sommerfeld_coefficient_mJ_per_K2_per_mol_of_atoms": 0.61, "density_g_per_cm3": 9.94, "volume_Å3_per_atom": 16.6, "magnetic_order": "none", "dimensions_of_bonding": 3, "is_polar": false, "nearest_neighbours_Å": {"Ag–Zn": 2.76, "Ag–Ag": 2.89}, "neighbours": {"Ag1": "12 Ag (4 at 2.89, 4 at 2.91 and 4 at 2.92 Å) [cuboctahedron]", "Ag2": "4 Zn at 2.76 Å and 8 Ag (4 at 2.89 and 4 at 2.92 Å) [cuboctahedron]", "Zn": "8 Ag at 2.76 Å and 4 Zn at 2.89 Å [cuboctahedron]"}, "lowest_mixture_of_other_formulas": [{"formula": "Ag2Zn", "space_group": "P-62m", "share_of_atoms": 0.6, "formation_energy_eV_per_atom": -0.038, "structure_is_from": "Alexandria"}, {"formula": "Ag", "share_of_atoms": 0.4}], "energy_above_that_mixture_meV_per_atom": 8}, "structure": {"cell": {"a": 2.887, "c": 19.915}, "sites": [["Ag", "4e", 0, 0, 0.1981], ["Ag", "4e", 0, 0, 0.407], ["Zn", "2a", 0, 0, 0]], "relaxed_in": "r²SCAN", "before_relaxation": {"source": "a calculated one from the Alexandria database", "space_group": "I4/mmm", "cell": {"a": 2.941, "c": 19.892}, "sites": [["Ag", "4e", 0, 0, 0.1978], ["Ag", "4e", 0, 0, 0.4075], ["Zn", "2a", 0, 0, 0]]}}, "notes_on_the_results": {"notes": ["Another structure of this formula, one from Alexandria in space group Immm, lies 9 meV per atom above the crystal.", "No lower state came from starting with parallel spins."]}, "run_times": {"relaxation_and_ground_state": ["The learned potential PET-MAD, first guess at the structure, which DFT may not use (5 atoms): 9 s on 4 vCPUs (AMD EPYC).", "r²SCAN single point, 5 runs (5 atoms): from 7 s (400 k-points, light settings) to 13 s (1,152 k-points) on 4 vCPUs (Intel Xeon), summing to 50 s.", "r²SCAN relaxation, 2 runs (5 atoms): 15 s (484 k-points, 5 steps) and 28 s (1,152 k-points, 7 steps) on 4 vCPUs (Intel Xeon).", "r²SCAN single point with band energies (5 atoms, 512 k-points, bands at 245 k-points): 21 s on 4 vCPUs (Intel Xeon).", "Together these used 8.2 vCPU-minutes."]}}